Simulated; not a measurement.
{"series": "A free film of ZrO2, 6 layers of cations thick, with 4 in each, at its crystal's own lattice, doped with 1 × (1 Ta for Zr and 1 N for O) in the cell", "what_changes": "the phase and its face", "about": "These values are gathered from the members' own records, and the series may have further members that aren't given here. A pair of members is compared in the methods that have both. The methods disagree on it if two put it in opposite orders, each by more than any stated margin, and it's otherwise too close to tell if one is within that margin. Signs are counted likewise. A percentage is null where the mean size is within the margin. Agreement between methods doesn't show that they're right.", "quantities": [{"quantity": "the segregation energy from the middle to the top layer, in eV for each atom of the first-named dopant", "methods_and_checks": ["Single points, in VASP unless another code is named, on r²SCAN+rVV10 structures that the learned potential PET-MAD searched, at 0 K with static nuclei. One-shot HSE06 is HSE06's energy and levels on r²SCAN+rVV10's orbitals, without self-consistency. Each member is in the lowest form that was found to keep its phase and its dopants' depth, and their sites in those needn't be alike. r²SCAN+rVV10's segregation energies, against 4 estimated from annealed surfaces (Y in ZrO2 and Al2O3, Ca in MgO and Mg in Al2O3): 143% off on average (our mark is 50%), and 3 are too large in size; 4 of 4 have the right sign. This missed our marks. Their trends across dopants, and the solution energies, are unchecked. A search with twice the effort, from another seed, found a lower form, by over 0.05 eV a cell, in 3 of 35 of the dopants' depths that keep their phase. The largest gain was 1.05 eV a cell, or 70% of their mean solution energy."], "members": [{"member": "monoclinic (P2₁/c), (-111)", "r²SCAN+rVV10": -0.388, "r²SCAN": -0.412, "PBEsol": -0.391, "LDA": -0.39, "one-shot HSE06": -0.439}, {"member": "monoclinic (P2₁/c), (001)", "note": "Its record lists doubts.", "r²SCAN+rVV10": -0.657, "r²SCAN": -0.67, "PBEsol": -0.616, "LDA": -0.629, "one-shot HSE06": -0.697}, {"member": "polar orthorhombic (Pca2₁), (001), with 2 × (OH⁻ added on the polarisation's positive face and H⁺ added on its negative one)", "note": "Its record lists doubts. Its top is the polarisation's negative face.", "r²SCAN+rVV10": -1.028, "r²SCAN": -1.06, "PBEsol": -0.915, "LDA": -0.908, "one-shot HSE06": -0.979}, {"member": "polar orthorhombic (Pca2₁), (100)", "note": "Its record lists doubts.", "r²SCAN+rVV10": -0.566, "r²SCAN": -0.544, "PBEsol": -0.569, "LDA": -0.641, "one-shot HSE06": -0.536}, {"member": "tetragonal (P4₂/nmc), (101)", "r²SCAN+rVV10": -0.232, "r²SCAN": -0.261, "PBEsol": -0.275, "LDA": -0.272, "one-shot HSE06": -0.303}], "agreement": {"margin": 0.03, "all methods": {"on_each_member's_sign": {"agree": 5, "disagree": 0}, "on_each_pair's_order": {"agree": 9, "disagree": 0, "too_close_to_tell": 1}}, "r²SCAN against r²SCAN+rVV10": {"on_each_member's_sign": {"agree": 5, "disagree": 0}, "on_each_pair's_order": {"agree": 10, "disagree": 0}, "mean_difference": -0.0152, "mean_absolute_difference_as_percent_of_the_mean_size": 4.2, "mean_absolute_difference_in_changes_between_members_as_percent_of_their_mean_size": 6.7}, "PBEsol against r²SCAN+rVV10": {"on_each_member's_sign": {"agree": 5, "disagree": 0}, "on_each_pair's_order": {"agree": 10, "disagree": 0}, "mean_difference": 0.021, "mean_absolute_difference_as_percent_of_the_mean_size": 7.1, "mean_absolute_difference_in_changes_between_members_as_percent_of_their_mean_size": 19.1}, "LDA against r²SCAN+rVV10": {"on_each_member's_sign": {"agree": 5, "disagree": 0}, "on_each_pair's_order": {"agree": 9, "disagree": 0, "too_close_to_tell": 1}, "mean_difference": 0.0062, "mean_absolute_difference_as_percent_of_the_mean_size": 9.2, "mean_absolute_difference_in_changes_between_members_as_percent_of_their_mean_size": 24.6}, "one-shot HSE06 against r²SCAN+rVV10": {"on_each_member's_sign": {"agree": 5, "disagree": 0}, "on_each_pair's_order": {"agree": 10, "disagree": 0}, "mean_difference": -0.0166, "mean_absolute_difference_as_percent_of_the_mean_size": 8.4, "mean_absolute_difference_in_changes_between_members_as_percent_of_their_mean_size": 17.2}}}, {"quantity": "the segregation energy from the middle to the second layer, in eV for each atom of the first-named dopant", "methods_and_checks": ["Single points, in VASP unless another code is named, on r²SCAN+rVV10 structures that the learned potential PET-MAD searched, at 0 K with static nuclei. One-shot HSE06 is HSE06's energy and levels on r²SCAN+rVV10's orbitals, without self-consistency. Each member is in the lowest form that was found to keep its phase and its dopants' depth, and their sites in those needn't be alike. r²SCAN+rVV10's segregation energies, against 4 estimated from annealed surfaces (Y in ZrO2 and Al2O3, Ca in MgO and Mg in Al2O3): 143% off on average (our mark is 50%), and 3 are too large in size; 4 of 4 have the right sign. This missed our marks. Their trends across dopants, and the solution energies, are unchecked. A search with twice the effort, from another seed, found a lower form, by over 0.05 eV a cell, in 3 of 35 of the dopants' depths that keep their phase. The largest gain was 1.05 eV a cell, or 70% of their mean solution energy."], "members": [{"member": "monoclinic (P2₁/c), (-111)", "r²SCAN+rVV10": -0.205, "r²SCAN": -0.2, "PBEsol": -0.204, "LDA": -0.231, "one-shot HSE06": -0.214}, {"member": "monoclinic (P2₁/c), (001)", "note": "Its record lists doubts.", "r²SCAN+rVV10": -0.19, "r²SCAN": -0.226, "PBEsol": -0.088, "LDA": -0.031, "one-shot HSE06": -0.254}, {"member": "polar orthorhombic (Pca2₁), (100)", "note": "Its record lists doubts.", "r²SCAN+rVV10": -0.152, "r²SCAN": -0.144, "PBEsol": -0.148, "LDA": -0.162, "one-shot HSE06": -0.144}, {"member": "tetragonal (P4₂/nmc), (101)", "r²SCAN+rVV10": -0.149, "r²SCAN": -0.208, "PBEsol": -0.184, "LDA": -0.082, "one-shot HSE06": -0.316}], "agreement": {"margin": 0.03, "all methods": {"on_each_member's_sign": {"agree": 4, "disagree": 0}, "on_each_pair's_order": {"agree": 1, "disagree": 5}}, "r²SCAN against r²SCAN+rVV10": {"on_each_member's_sign": {"agree": 4, "disagree": 0}, "on_each_pair's_order": {"agree": 2, "disagree": 0, "too_close_to_tell": 4}, "mean_difference": -0.0205, "mean_absolute_difference_as_percent_of_the_mean_size": 15.5, "mean_absolute_difference_in_changes_between_members_as_percent_of_their_mean_size": 117.5}, "PBEsol against r²SCAN+rVV10": {"on_each_member's_sign": {"agree": 4, "disagree": 0}, "on_each_pair's_order": {"agree": 1, "disagree": 2, "too_close_to_tell": 3}, "mean_difference": 0.018, "mean_absolute_difference_as_percent_of_the_mean_size": 20.4, "mean_absolute_difference_in_changes_between_members_as_percent_of_their_mean_size": 201.0}, "LDA against r²SCAN+rVV10": {"on_each_member's_sign": {"agree": 4, "disagree": 0}, "on_each_pair's_order": {"agree": 2, "disagree": 2, "too_close_to_tell": 2}, "mean_difference": 0.0475, "mean_absolute_difference_as_percent_of_the_mean_size": 37.6, "mean_absolute_difference_in_changes_between_members_as_percent_of_their_mean_size": 306.8}, "one-shot HSE06 against r²SCAN+rVV10": {"on_each_member's_sign": {"agree": 4, "disagree": 0}, "on_each_pair's_order": {"agree": 2, "disagree": 2, "too_close_to_tell": 2}, "mean_difference": -0.058, "mean_absolute_difference_as_percent_of_the_mean_size": 35.6, "mean_absolute_difference_in_changes_between_members_as_percent_of_their_mean_size": 281.6}}}, {"quantity": "the segregation energy from the second to the top layer, in eV for each atom of the first-named dopant", "methods_and_checks": ["Single points, in VASP unless another code is named, on r²SCAN+rVV10 structures that the learned potential PET-MAD searched, at 0 K with static nuclei. One-shot HSE06 is HSE06's energy and levels on r²SCAN+rVV10's orbitals, without self-consistency. Each member is in the lowest form that was found to keep its phase and its dopants' depth, and their sites in those needn't be alike. r²SCAN+rVV10's segregation energies, against 4 estimated from annealed surfaces (Y in ZrO2 and Al2O3, Ca in MgO and Mg in Al2O3): 143% off on average (our mark is 50%), and 3 are too large in size; 4 of 4 have the right sign. This missed our marks. Their trends across dopants, and the solution energies, are unchecked. A search with twice the effort, from another seed, found a lower form, by over 0.05 eV a cell, in 3 of 35 of the dopants' depths that keep their phase. The largest gain was 1.05 eV a cell, or 70% of their mean solution energy."], "members": [{"member": "monoclinic (P2₁/c), (-111)", "r²SCAN+rVV10": -0.183, "r²SCAN": -0.212, "PBEsol": -0.188, "LDA": -0.159, "one-shot HSE06": -0.225}, {"member": "monoclinic (P2₁/c), (001)", "note": "Its record lists doubts.", "r²SCAN+rVV10": -0.467, "r²SCAN": -0.444, "PBEsol": -0.527, "LDA": -0.597, "one-shot HSE06": -0.442}, {"member": "polar orthorhombic (Pca2₁), (100)", "note": "Its record lists doubts.", "r²SCAN+rVV10": -0.414, "r²SCAN": -0.401, "PBEsol": -0.421, "LDA": -0.479, "one-shot HSE06": -0.392}, {"member": "tetragonal (P4₂/nmc), (101)", "r²SCAN+rVV10": -0.083, "r²SCAN": -0.053, "PBEsol": -0.091, "LDA": -0.19, "one-shot HSE06": 0.013}], "agreement": {"margin": 0.03, "all methods": {"on_each_member's_sign": {"agree": 3, "disagree": 0, "too_close_to_tell": 1}, "on_each_pair's_order": {"agree": 5, "disagree": 1}}, "r²SCAN against r²SCAN+rVV10": {"on_each_member's_sign": {"agree": 4, "disagree": 0}, "on_each_pair's_order": {"agree": 6, "disagree": 0}, "mean_difference": 0.00925, "mean_absolute_difference_as_percent_of_the_mean_size": 8.3, "mean_absolute_difference_in_changes_between_members_as_percent_of_their_mean_size": 13.5}, "PBEsol against r²SCAN+rVV10": {"on_each_member's_sign": {"agree": 4, "disagree": 0}, "on_each_pair's_order": {"agree": 6, "disagree": 0}, "mean_difference": -0.02, "mean_absolute_difference_as_percent_of_the_mean_size": 7.0, "mean_absolute_difference_in_changes_between_members_as_percent_of_their_mean_size": 12.0}, "LDA against r²SCAN+rVV10": {"on_each_member's_sign": {"agree": 4, "disagree": 0}, "on_each_pair's_order": {"agree": 5, "disagree": 1}, "mean_difference": -0.0695, "mean_absolute_difference_as_percent_of_the_mean_size": 28.4, "mean_absolute_difference_in_changes_between_members_as_percent_of_their_mean_size": 36.4}, "one-shot HSE06 against r²SCAN+rVV10": {"on_each_member's_sign": {"agree": 3, "disagree": 0, "too_close_to_tell": 1}, "on_each_pair's_order": {"agree": 6, "disagree": 0}, "mean_difference": 0.0252, "mean_absolute_difference_as_percent_of_the_mean_size": 16.1, "mean_absolute_difference_in_changes_between_members_as_percent_of_their_mean_size": 30.2}}}, {"quantity": "the solution energy in the middle, against the dopants' and the host's own compounds, in eV for each atom of the first-named dopant", "methods_and_checks": ["Single points, in VASP unless another code is named, on r²SCAN+rVV10 structures that the learned potential PET-MAD searched, at 0 K with static nuclei. One-shot HSE06 is HSE06's energy and levels on r²SCAN+rVV10's orbitals, without self-consistency. Each member is in the lowest form that was found to keep its phase and its dopants' depth, and their sites in those needn't be alike. r²SCAN+rVV10's segregation energies, against 4 estimated from annealed surfaces (Y in ZrO2 and Al2O3, Ca in MgO and Mg in Al2O3): 143% off on average (our mark is 50%), and 3 are too large in size; 4 of 4 have the right sign. This missed our marks. Their trends across dopants, and the solution energies, are unchecked. A search with twice the effort, from another seed, found a lower form, by over 0.05 eV a cell, in 3 of 35 of the dopants' depths that keep their phase. The largest gain was 1.05 eV a cell, or 70% of their mean solution energy."], "members": [{"member": "monoclinic (P2₁/c), (-111)", "r²SCAN+rVV10": 0.514, "r²SCAN": 0.484, "PBEsol": 0.503, "LDA": 0.554, "one-shot HSE06": 0.524}, {"member": "monoclinic (P2₁/c), (001)", "note": "Its record lists doubts.", "r²SCAN+rVV10": 0.558, "r²SCAN": 0.532, "PBEsol": 0.552, "LDA": 0.603, "one-shot HSE06": 0.575}, {"member": "polar orthorhombic (Pca2₁), (001), with 2 × (OH⁻ added on the polarisation's positive face and H⁺ added on its negative one)", "note": "Its record lists doubts. Its top is the polarisation's negative face.", "r²SCAN+rVV10": 0.484, "r²SCAN": 0.451, "PBEsol": 0.488, "LDA": 0.552, "one-shot HSE06": 0.49}, {"member": "polar orthorhombic (Pca2₁), (100)", "note": "Its record lists doubts.", "r²SCAN+rVV10": 0.54, "r²SCAN": 0.483, "PBEsol": 0.571, "LDA": 0.682, "one-shot HSE06": 0.503}, {"member": "tetragonal (P4₂/nmc), (101)", "r²SCAN+rVV10": 0.667, "r²SCAN": 0.628, "PBEsol": 0.676, "LDA": 0.76, "one-shot HSE06": 0.675}], "agreement": {"margin": 0.03, "all methods": {"on_each_member's_sign": {"agree": 5, "disagree": 0}, "on_each_pair's_order": {"agree": 6, "disagree": 1, "too_close_to_tell": 3}}, "r²SCAN against r²SCAN+rVV10": {"on_each_member's_sign": {"agree": 5, "disagree": 0}, "on_each_pair's_order": {"agree": 7, "disagree": 0, "too_close_to_tell": 3}, "mean_difference": -0.037, "mean_absolute_difference_as_percent_of_the_mean_size": 6.7, "mean_absolute_difference_in_changes_between_members_as_percent_of_their_mean_size": 17.3}, "PBEsol against r²SCAN+rVV10": {"on_each_member's_sign": {"agree": 5, "disagree": 0}, "on_each_pair's_order": {"agree": 7, "disagree": 0, "too_close_to_tell": 3}, "mean_difference": 0.0054, "mean_absolute_difference_as_percent_of_the_mean_size": 2.2, "mean_absolute_difference_in_changes_between_members_as_percent_of_their_mean_size": 24.1}, "LDA against r²SCAN+rVV10": {"on_each_member's_sign": {"agree": 5, "disagree": 0}, "on_each_pair's_order": {"agree": 7, "disagree": 0, "too_close_to_tell": 3}, "mean_difference": 0.0776, "mean_absolute_difference_as_percent_of_the_mean_size": 14.0, "mean_absolute_difference_in_changes_between_members_as_percent_of_their_mean_size": 61.5}, "one-shot HSE06 against r²SCAN+rVV10": {"on_each_member's_sign": {"agree": 5, "disagree": 0}, "on_each_pair's_order": {"agree": 6, "disagree": 0, "too_close_to_tell": 4}, "mean_difference": 0.0008, "mean_absolute_difference_as_percent_of_the_mean_size": 2.8, "mean_absolute_difference_in_changes_between_members_as_percent_of_their_mean_size": 27.3}}}, {"quantity": "the solution energy in the top layer, against the dopants' and the host's own compounds, in eV for each atom of the first-named dopant", "methods_and_checks": ["Single points, in VASP unless another code is named, on r²SCAN+rVV10 structures that the learned potential PET-MAD searched, at 0 K with static nuclei. One-shot HSE06 is HSE06's energy and levels on r²SCAN+rVV10's orbitals, without self-consistency. Each member is in the lowest form that was found to keep its phase and its dopants' depth, and their sites in those needn't be alike. r²SCAN+rVV10's segregation energies, against 4 estimated from annealed surfaces (Y in ZrO2 and Al2O3, Ca in MgO and Mg in Al2O3): 143% off on average (our mark is 50%), and 3 are too large in size; 4 of 4 have the right sign. This missed our marks. Their trends across dopants, and the solution energies, are unchecked. A search with twice the effort, from another seed, found a lower form, by over 0.05 eV a cell, in 3 of 35 of the dopants' depths that keep their phase. The largest gain was 1.05 eV a cell, or 70% of their mean solution energy."], "members": [{"member": "monoclinic (P2₁/c), (-111)", "r²SCAN+rVV10": 0.126, "r²SCAN": 0.072, "PBEsol": 0.112, "LDA": 0.164, "one-shot HSE06": 0.085}, {"member": "monoclinic (P2₁/c), (001)", "note": "Its record lists doubts.", "r²SCAN+rVV10": -0.099, "r²SCAN": -0.138, "PBEsol": -0.064, "LDA": -0.026, "one-shot HSE06": -0.122}, {"member": "polar orthorhombic (Pca2₁), (001), with 2 × (OH⁻ added on the polarisation's positive face and H⁺ added on its negative one)", "note": "Its record lists doubts. Its top is the polarisation's negative face.", "r²SCAN+rVV10": -0.544, "r²SCAN": -0.609, "PBEsol": -0.427, "LDA": -0.356, "one-shot HSE06": -0.489}, {"member": "polar orthorhombic (Pca2₁), (100)", "note": "Its record lists doubts.", "r²SCAN+rVV10": -0.026, "r²SCAN": -0.061, "PBEsol": 0.002, "LDA": 0.04, "one-shot HSE06": -0.034}, {"member": "tetragonal (P4₂/nmc), (101)", "r²SCAN+rVV10": 0.435, "r²SCAN": 0.367, "PBEsol": 0.401, "LDA": 0.489, "one-shot HSE06": 0.372}], "agreement": {"margin": 0.03, "all methods": {"on_each_member's_sign": {"agree": 3, "disagree": 1, "too_close_to_tell": 1}, "on_each_pair's_order": {"agree": 10, "disagree": 0}}, "r²SCAN against r²SCAN+rVV10": {"on_each_member's_sign": {"agree": 4, "disagree": 0, "too_close_to_tell": 1}, "on_each_pair's_order": {"agree": 10, "disagree": 0}, "mean_difference": -0.0522, "mean_absolute_difference_as_percent_of_the_mean_size": 21.2, "mean_absolute_difference_in_changes_between_members_as_percent_of_their_mean_size": 4.2}, "PBEsol against r²SCAN+rVV10": {"on_each_member's_sign": {"agree": 4, "disagree": 0, "too_close_to_tell": 1}, "on_each_pair's_order": {"agree": 10, "disagree": 0}, "mean_difference": 0.0264, "mean_absolute_difference_as_percent_of_the_mean_size": 18.5, "mean_absolute_difference_in_changes_between_members_as_percent_of_their_mean_size": 16.1}, "LDA against r²SCAN+rVV10": {"on_each_member's_sign": {"agree": 3, "disagree": 0, "too_close_to_tell": 2}, "on_each_pair's_order": {"agree": 10, "disagree": 0}, "mean_difference": 0.0838, "mean_absolute_difference_as_percent_of_the_mean_size": 34.1, "mean_absolute_difference_in_changes_between_members_as_percent_of_their_mean_size": 14.6}, "one-shot HSE06 against r²SCAN+rVV10": {"on_each_member's_sign": {"agree": 4, "disagree": 0, "too_close_to_tell": 1}, "on_each_pair's_order": {"agree": 10, "disagree": 0}, "mean_difference": -0.016, "mean_absolute_difference_as_percent_of_the_mean_size": 15.4, "mean_absolute_difference_in_changes_between_members_as_percent_of_their_mean_size": 12.3}}}, {"quantity": "the change in the top's vacuum level over the bottom's, with the dopants in the top layer, in eV", "methods_and_checks": [{"for": ["monoclinic (P2₁/c), (-111)", "monoclinic (P2₁/c), (001)", "polar orthorhombic (Pca2₁), (100)", "tetragonal (P4₂/nmc), (101)"], "about": "Single points, in VASP unless another code is named, on r²SCAN+rVV10 structures that the learned potential PET-MAD searched, at 0 K with static nuclei. One-shot HSE06 is HSE06's energy and levels on r²SCAN+rVV10's orbitals, without self-consistency. Each member is in the lowest form that was found to keep its phase and its dopants' depth, and their sites in those needn't be alike. It hasn't been checked against measurements. A search with twice the effort, from another seed, found a lower form, by over 0.05 eV a cell, in 3 of 35 of the dopants' depths that keep their phase. The largest gain was 1.05 eV a cell, or 70% of their mean solution energy. A doped film often has several nearly tied forms, and which is lowest can change the vacuum's step by 1 eV, or as much as its whole size."}, {"for": ["polar orthorhombic (Pca2₁), (001), with 2 × (OH⁻ added on the polarisation's positive face and H⁺ added on its negative one)"], "about": "Single points, in VASP unless another code is named, on r²SCAN+rVV10 structures that the learned potential PET-MAD searched, at 0 K with static nuclei. One-shot HSE06 is HSE06's energy and levels on r²SCAN+rVV10's orbitals, without self-consistency. Each member is in the lowest form that was found to keep its phase and its dopants' depth, and their sites in those needn't be alike. It hasn't been checked against measurements. A search with twice the effort, from another seed, found a lower form, by over 0.05 eV a cell, in 3 of 35 of the dopants' depths that keep their phase. The largest gain was 1.05 eV a cell, or 70% of their mean solution energy. With hydrogen on the faces, the levels depend on which of several nearly tied arrangements is lowest. In 33 of our first 94 watered films with several forms, those within 0.1 eV of each other differed by over 0.5 eV in the vacuum's step, and by up to 1.9 eV, or 30% of an ionisation energy. A doped film often has several nearly tied forms, and which is lowest can change the vacuum's step by 1 eV, or as much as its whole size."}], "members": [{"member": "monoclinic (P2₁/c), (-111)", "r²SCAN+rVV10": -0.2, "r²SCAN": -0.2, "PBEsol": -0.18, "LDA": -0.17}, {"member": "monoclinic (P2₁/c), (001)", "note": "Its record lists doubts. "}, {"member": "polar orthorhombic (Pca2₁), (001), with 2 × (OH⁻ added on the polarisation's positive face and H⁺ added on its negative one)", "note": "Its record lists doubts. Its top is the polarisation's negative face.", "r²SCAN+rVV10": 1.14, "r²SCAN": 1.14, "PBEsol": 1.11, "LDA": 1.12}, {"member": "polar orthorhombic (Pca2₁), (100)", "note": "Its record lists doubts.", "r²SCAN+rVV10": -0.28, "r²SCAN": -0.28}, {"member": "tetragonal (P4₂/nmc), (101)", "r²SCAN+rVV10": -0.1, "r²SCAN": -0.1, "PBEsol": -0.09, "LDA": -0.09}]}]}